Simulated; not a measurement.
{"formula": "CuGa3As2Te2", "space_group": "P-4m2", "property": "point defect", "of": {"defect": "Cu on Ga's site", "site": ["Ga", "1d", 0, 0, 0.5]}, "method": {"name": "HSE06 supercell at one k-point, with the atoms held where r²SCAN+rVV10 left them after a search in PBEsol, and corrected for its size", "program": "VASP 6.6.1, with our DFT code for the band gap and the permittivities, and pydefect 0.10.1 for the correction", "known_error": "This sort of defect wasn't checked systematically, but donors' levels deeper than 0.1 eV were 0.3 eV from measured ones on average, and anion vacancies' 0.5 eV."}, "notes": ["Charges from 0 to −4 were calculated, in a supercell of 64 atoms whose images lie 11.6 Å apart. There, at one mean-value k-point, away from Γ, VASP relaxed 16 defect structures with PBEsol, and then, with r²SCAN+rVV10, the best at each charge that the defect held. A relaxation stops, often at its first step in the second functional, once it is predicted to gain under 4 meV more in the first or 8 meV in the second, and that gain is counted. One that runs out of steps may have up to 50 meV left. The size correction (after Kumagai and Oba) uses a static permittivity of 12.3 to 12.5 by axis, from our DFT code's perturbation theory with r²SCAN. That functional gives this crystal a direct gap of only 0.42 eV, so the permittivity is a rough one, from a coarse k-mesh that avoids the points of high symmetry. Of two sites it is on the one that is lowest at a charge of −2, by 0.10 eV in PBEsol. Its other charges were started only there, and on another site its levels may differ.", "Only the nearest neighbours are listed, so longer bonds may be left out.", "A shallow level's depth isn't the hybrid's own, since the model takes its mass and permittivity from the study in r²SCAN.", "The remaining notes are on the crystal's structure and ground state.", "r²SCAN+rVV10 puts Cu's and Ag's filled d levels too high, so such a compound's gap is typically 0.6 to 1.1 eV too narrow, and can close.", "With spin–orbit coupling a gap in r²SCAN+rVV10 is usually too narrow, so it needn't be nearer the real one than the gap without."], "caution": "Some of these results are doubtful; see the notes after them.", "structure": {"cell": {"a": 4.098, "c": 11.733}, "sites": [["Cu", "1a", 0, 0, 0], ["Ga", "1d", 0, 0, 0.5], ["Ga", "2f", 0.5, 0.5, 0.2653], ["As", "2g", 0, 0.5, 0.3822], ["Te", "2g", 0, 0.5, 0.8742]], "relaxed_in": "r²SCAN+rVV10", "starting_structure": "a calculated one, made by putting other elements into a structure from the Materials Project or the Crystallography Open Database and relaxing it with the learned potential PET-OMat"}, "values": {"host_band_gap_eV": 0.93, "stable_charges": [0, -1, -2], "further_charges_may_be_stable": true, "transition_levels": [{"charges": "0/-1", "above_valence_band_eV": 0.04, "below_conduction_band_eV": 0.9, "kind": "shallow acceptor"}, {"charges": "-1/-2", "above_valence_band_eV": 0.14, "below_conduction_band_eV": 0.79, "kind": "shallow acceptor"}]}, "ground_state": {"method": "r²SCAN+rVV10", "program": "our DFT code", "energy_above_hull_meV_per_atom": 16, "magnetic_order": "none"}, "notes_on_the_results": {"notes": ["VASP then ran HSE06 on two of the defect's structures and on the perfect cell, with the atoms held. Those are the states that were stable in r²SCAN or might become so, with any other spin that lay lowest in PBEsol but that neither of the two could hold, and the hybrid hasn't tested any other charge. The valence-band top is the perfect cell's highest level, moved by r²SCAN's step from its k-point to the true top, and the gap of 0.9 eV is HSE06's by our DFT code. These values leave out spin–orbit coupling, which narrows the ground state's gap by 0.12 eV.", "As the Fermi level rises through the gap, the defect's charge goes from 0 to −1, then −2. (0/−1) is shallow: no deeper state of its hole was found, and a hydrogen-like model with a calculated band mass of 0.4 free-electron masses binds it by roughly 0.035 eV. (−1/−2) is shallow: no deeper state of its hole was found, and a hydrogen-like model with a calculated band mass of 0.4 free-electron masses binds it by roughly 0.14 eV. No positive state was found to be stable in the gap.", "Counting from the valence-band top, the study from r²SCAN+rVV10's energies, in the same gap, has (0/−1) shallow, about 0.035 eV from the valence-band top by a hydrogen-like model; (−1/−2) shallow, about 0.14 eV from the valence-band top by a hydrogen-like model.", "At a charge of −2, it has 4 As at 2.37 Å, where Ga had 4 As at 2.47 Å.", "In HSE06 some of the charge is in a band at a charge of −1, so that state is left out.", "Where Cu has a partly filled d or f shell, its levels are less sure, since its structures and spins come from semilocal functionals, and a hybrid too can misplace such a shell. No run was made at a positive charge, since the search stops where PBEsol shows no level of the defect's own for more holes, so such a state isn't ruled out.", "These further numbers aren't settled. A state at a charge of −1 isn't counted, since some of the charge is in a band. If it is counted, then by HSE06's own states, at −1 and −2, (−1/−2) lies 0.25 eV above the valence-band top. The energy of so spread a hole depends on the cell. At its one k-point, the perfect crystal's highest filled level lies 0.13 eV below the valence-band top, and the hole gains up to 0.08 eV by exchange with itself."]}, "run_times": {"this_property": ["Our DFT code, r²SCAN single point, 2 runs (8 atoms): 11 s (50 k-points) and 14 s (196 k-points) on 4 vCPUs (AMD EPYC).", "Our DFT code, r²SCAN single point with band energies, 3 runs (8 atoms): from 11 s (147 k-points, bands at 4 k-points) to 30 s (128 k-points, bands at 85 k-points) on 4 vCPUs (AMD EPYC), summing to 54 s.", "Our DFT code, HSE06 single point with band energies (8 atoms, 147 k-points, bands at 3 k-points): 2.0 min on 16 vCPUs (AMD EPYC).", "Our DFT code, HSE06 single point (8 atoms, 147 k-points): 60 s on 16 vCPUs (AMD EPYC).", "Our DFT code, r²SCAN DFPT permittivity and Born charges with their ground state (8 atoms, 50 k-points): 6.3 min on 4 vCPUs (AMD EPYC).", "Our DFT code, r²SCAN DFPT Γ-point phonons with their ground state (8 atoms, 50 k-points): 22 min on 4 vCPUs (AMD EPYC).", "pydefect, finite-size charge corrections, 16 runs: 2 to 3 s each on 4 vCPUs, summing to 36 s.", "Its runs, timed or not, include those on the perfect crystal, and the semilocal search for the defect's structures."]}}